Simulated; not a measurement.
{"formula": "Sr4TeS3", "space_group": "R-3m", "property": "spin–orbit splittings at the band edges", "method": {"name": "r²SCAN with spin–orbit coupling", "program": "dft", "known_error": "In our tests on 11 semiconductors with no atom heavier than tellurium, r²SCAN's split-off energies were typically 5% under the measured ones (in Carrier and Wei, arXiv:cond-mat/0403409), while its gaps are usually too narrow, and its spin splittings have had only one test against measurement (Sakano et al., arXiv:1205.3005)."}, "notes": ["The bands, and so the gap, were made self-consistent with spin–orbit coupling, with no atom moved.", "The crystal has an inversion, which with time reversal keeps every level twofold, so no band's spins are split.", "Coordinates of k are in the reciprocal axes of the conventional cell.", "The remaining notes are on the crystal's structure and ground state.", "The gap in r²SCAN+rVV10 is typically 20 to 30% too narrow, by our tests.", "With spin–orbit coupling a gap in r²SCAN+rVV10 is usually too narrow, so it needn't be nearer the real one than the gap without."], "values": {"r²SCAN_gap_without_the_coupling_eV": 1.85, "r²SCAN_gap_with_the_coupling_eV": 1.61, "valence_top_at": "Γ", "conduction_bottom_at": "zone-boundary point k = (0, 0.5, 1)", "valence_spin_splitting_meV": 0, "valence_spin_splitting_coefficient_α_eV_Å": 0, "conduction_spin_splitting_meV": 0, "conduction_spin_splitting_coefficient_α_eV_Å": 0}, "structure": {"cell": {"a": 4.357, "c": 42.986}, "sites": [["Sr", "6c", 0, 0, 0.127], ["Sr", "6c", 0, 0, 0.3812], ["Te", "3a", 0, 0, 0], ["S", "3b", 0, 0, 0.5], ["S", "6c", 0, 0, 0.2459]], "relaxed_in": "r²SCAN+rVV10", "starting_structure": "a calculated one from the Alexandria database"}, "ground_state": {"method": "r²SCAN+rVV10", "program": "dft", "energy_above_hull_meV_per_atom": 31, "magnetic_order": "none"}, "notes_on_the_results": {"notes": ["Without the coupling, neither edge is a threefold level that lies clear of the other bands, so no split-off energy is given."]}, "run_times": {"this_property": ["r²SCAN single point, 2 runs (8 atoms): 7 s (49 k-points) and 13 s (196 k-points) on 4 vCPUs (AMD EPYC).", "r²SCAN single point with band energies, 2 runs (8 atoms, 49 k-points): 8 s (bands at 13 k-points) and 9 s (bands at 41 k-points) on 4 vCPUs (AMD EPYC).", "r²SCAN+SOC single point with band energies (8 atoms, 49 k-points, with a search for the band edges over many further k-points): 10 s on 16 vCPUs (AMD EPYC).", "Together these used 5.1 vCPU-minutes."]}}